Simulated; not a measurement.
{"formula": "Ba2CaNpS6", "space_group": "P2_1/c", "property": "effective masses", "method": {"name": "r²SCAN+rVV10 without spin–orbit coupling or phonons, as the bare bands' conductivity masses, averaged over each edge's carriers at 300 K", "program": "The DFT code and BoltzTraP2 26.3.1"}, "notes": ["A carrier's mass is the harmonic mean over directions.", "The distance to the next band is the least at one k-point, among the states within 0.1 eV of the edge.", "Spin–orbit coupling splits a degenerate valence top, and can make the holes' density-of-states mass lighter.", "The moments are held in their order, which a real crystal may have lost at 300 K. Another order, even of nearly the same energy, can halve or double a heavy mass.", "Values are capped at 50 mₑ. A heavier mass is only rough, and the interpolation's noise can make it far too light.", "In reality an actinide's 5f bands are much changed by spin–orbit coupling and by correlation, which are left out, so the figures for any edge that is made of them are only a rough guide.", "The remaining notes are on the crystal's structure and ground state.", "A partly filled 5f shell has several states in r²SCAN, and a calculation can end in one that is up to 0.1 eV per atom above the lowest, with another gap and another ranking of the magnetic orders.", "The ground state's moments on neptunium are the spins alone, without the orbital moments that spin–orbit coupling brings. The real moments on neptunium, and their order, may be quite different, or they may vanish.", "r²SCAN puts the filled 5f levels of neptunium too high and the empty ones too low, so the real gap may be much wider than r²SCAN's.", "r²SCAN+rVV10 can choose the wrong magnetic order, or give one to a crystal that really has none."], "caution": "Some of these results are doubtful; see the notes after them.", "values": {"electron_mass_mₑ": 3.0, "electron_masses_by_direction_mₑ": {"along b": 1.5, "along c": 3.1, "normal to the bc plane": "over 50"}, "electron_density_of_states_mass_mₑ": 5.9, "effective_density_of_conduction_states_at_300_K_per_cm3": 3.6e+20, "distance_to_the_next_conduction_band_of_its_spin_eV": 0.0, "hole_mass_mₑ": 7.9, "hole_masses_by_direction_mₑ": {"along b": 4.7, "at 7° from c": 8.1, "at 7° from the normal to the bc plane": 24}, "hole_density_of_states_mass_mₑ": 11, "effective_density_of_valence_states_at_300_K_per_cm3": 9.1e+20, "distance_to_the_next_valence_band_of_its_spin_eV": 0.0}, "structure": {"cell": {"a": 7.12, "b": 7.409, "c": 12.477, "beta": 124.84}, "sites": [["Ba", "4e", 0.2658, 0.0636, 0.7492], ["Ca", "2a", 0, 0, 0], ["Np", "2d", 0.5, 0, 0.5], ["S", "4e", 0.1781, 0.0166, 0.2608], ["S", "4e", 0.2527, 0.69, 0.0418], ["S", "4e", 0.3561, 0.2136, 0.0436]], "relaxed_in": "r²SCAN+rVV10", "starting_structure": "a calculated one from the Alexandria database"}, "ground_state": {"method": "r²SCAN+rVV10", "program": "dft", "energy_above_hull_meV_per_atom": 84, "magnetic_order": "antiferromagnetic"}, "notes_on_the_results": {"notes": ["Electrons: 1.47 mₑ along b, 3.12 along c and 550 normal to the bc plane, with a harmonic mean of 3.00. Their density-of-states mass, with all bands and valleys, is 5.90 mₑ. Two bands of one spin meet at the edge, to within 5 meV.", "Two bands of one spin meet at the valence top, to within 5 meV.", "The magnetic cell is twice as large as the crystal's primitive cell. That folds the bands, so the next band can be the same one, brought from another wavevector."], "on_the_method": {"known_error": "We have no test on magnets or on bands as narrow as its holes', whose masses depend strongly on the functional, and whose real carriers often hop as small polarons."}}, "run_times": {"this_property": ["r²SCAN+rVV10 single point with band energies, 10 runs (40 atoms, 36 k-points, spin-polarised): from 84 s (bands at 1 k-point) to 10 min (bands at 129 k-points) on 16 vCPUs (Intel Xeon), summing to 62 min.", "BoltzTraP2, band interpolation and Boltzmann transport (40 atoms, 52 bands, 397 irreducible k-points): 18 s on 4 vCPUs (AMD EPYC).", "Together these used 16 vCPU-hours."]}}